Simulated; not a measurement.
{"formula": "SrHfO3", "space_group": "Pnma", "property": "the gap in a hybrid made for molecules, with unscreened exchange at long range", "method": {"name": "a long-range corrected hybrid, starting from the crystal as relaxed in r²SCAN", "program": "dft", "settings": {"hybrid": "CAM-B3LYP"}, "run_in": "CAM-B3LYP", "as_run": ["The DFT code calculated the crystal as relaxed in r²SCAN, with no atom moved, in CAM-B3LYP, which has 19% exact exchange at short range and 65% at long range, with parameters fitted to molecules."], "in_general": "CAM-B3LYP (Yanai et al., 2004) and LC-ωPBE (Vydrov and Scuseria, 2006) lack a crystal's screening. Spin–orbit coupling and zero-point motion are left out. Allowing for those, in our tests CAM-B3LYP's gaps were 1 to 3 eV too wide in semiconductors and main-group oxides, and LC-ωPBE's 4 to 5, reaching 5 and 7 with partly filled d shells. CAM-B3LYP was within about 1 eV in alkali halides and alkaline-earth fluorides. The DFT code gives the levels and the moments. Our own scripts find the band edges, taking levels between the k-mesh's points from a like hybrid of shorter range."}, "notes": ["The DFT code calculated the crystal as relaxed in r²SCAN, with no atom moved, in CAM-B3LYP, which has 19% exact exchange at short range and 65% at long range, with parameters fitted to molecules."], "values": {"band_gap_by_CAM-B3LYP_in_eV": 9.03}, "structure": {"cell": {"a": 5.798, "b": 8.164, "c": 5.768}, "sites": [["Sr", "4c", 0.0264, 0.25, 0.4943], ["Hf", "4a", 0, 0, 0], ["O", "4c", 0.4849, 0.25, 0.5694], ["O", "8d", 0.2176, 0.5365, 0.7175]], "relaxed_in": "r²SCAN", "starting_structure": "a calculated one from the Materials Project"}, "notes_on_the_results": {"notes": ["Band gap (CAM-B3LYP): 9.03 eV, direct, at Γ. r²SCAN's own gap is 4.78 eV, and direct."]}, "run_times": {"this_calculation": ["CAM-B3LYP single point (20 atoms, 24 k-points): 65 s on 16 vCPUs (AMD EPYC).", "The DFT code, double-range-separated hybrid single point with band energies (20 atoms, 24 k-points, bands at 5 k-points): 74 s on 16 vCPUs (Intel Xeon).", "Together these used 37 vCPU-minutes."]}}